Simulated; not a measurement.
{"title": "Infrared bands before and after a step. Ligand exchange on a hydrogen-ended face, on Ge(111), with one H on each top Ge atom: MoO₂Cl₂ binds at Ge–H and loses Cl as HCl", "sort": "ligand exchange on a hydrogen-ended face", "process": "Steps of this sort occur in a precursor's half-cycle of atomic layer deposition. These molecules and this surface are one of many combinations that were calculated for comparison, and need not be a working process.", "equation": "Ge–H* + MoO₂Cl₂ → Ge–MoO₂Cl* + HCl", "notation": "A star marks what is bound to the surface.", "surface": "Ge(111), with one H on each top Ge atom", "molecules": ["MoO₂Cl₂, dichlorodioxomolybdenum", "HCl, hydrogen chloride"], "series": [{"series": "on several surfaces: MoO₂Cl₂ binds at X–H and loses Cl as HCl", "what_changes": "the surface", "here": "Ge(111), with one H on each top Ge atom"}], "method": {"structures": "The slab was cut from the bulk crystal, with 3 bilayers and an H-capped back. The lowest bilayer and its H are held. The cell has r²SCAN+rVV10's own lattice constants. A learned potential (or in a few steps a rule) proposed the step's product, and r²SCAN+rVV10 in our DFT code relaxed it and the surface before the step. Lower forms may exist. The periodic cell is 12.00 by 12.00 Å at 120°, with about 10 Å of vacuum along z. For this record each method relaxed all but the 27 held atoms again, in that same cell, by our quasi-Newton optimiser on VASP's forces, to 0.015 eV/Å unless a doubt says otherwise.", "dft": "Plane-wave PAW DFT in VASP 6.6.1, with a cutoff of 520 eV, a 2×2 mesh of k-points shifted from Γ by 0.5 and 0.5 of a step, Gaussian smearing of 0.01 eV, a dipole correction, and no spin unless a note says so. The slab's Ge has no semicore shells, but for some or all of the atoms that move. A value is r²SCAN+rVV10's unless it names another method.", "vibrations": "Each method's force constants are from central differences of its forces, at ±0.03 Å, or ±0.015 Å for an H on C, N, O, F or another H. Only the atoms whose positions are listed move: the added and the reacting groups, some other groups whose bond to H the step stretches, shortens or turns, and some of the atoms that hold them. The others are held in place, and atoms that a translation of the slab relates share their constants.", "bands": "A band gathers nearby modes with one assignment, and gives their summed intensity and their mean wavenumber, weighted by the intensities of r²SCAN+rVV10's modes. Another method's modes, and those with every moving H replaced by D, are matched by overlap, and left out where that is poor. Modes under 300 cm⁻¹ aren't given, nor the slab's own, nor most that are dark because like groups move out of phase. A band's coupling is the kinetic energy that the held neighbours would have as free masses, as a share of its own. It's stated from 4%, where the band is less sure, and the band is left out from 8%, or from 30% for a ligand's own motion. Some that are given still lie among the slab's own phonons, and would mix with them.", "assignments": "Our code makes the assignments, by each bond's share of the potential energy and the bends' kinetic energies. Shares are rough for bends, and for bonds in a ring or a bridge, so a name with a share under half is unsure too. “On” lists a group's bonded neighbours, and a dash says nothing of a bond's order. Symmetric and antisymmetric compare a bridge's bonds to like atoms, and otherwise the like bonds of the atom that is named first. A skeletal bend changes the directions of the named atom's bonds to heavy atoms. Its share is scaled down above 1100 cm⁻¹, where such motion is mostly recoil. A force constant is the Cartesian one between the bond's two atoms, along the bond, and not a valence one.", "intensities": "An intensity is the usual double-harmonic one, per mole of cells, for only the named directions of the field. The normal one is from the slope of the whole cell's dipole, so it includes the slab's screening, and is that for a field in the vacuum. That slope is found from the forces in fields of ±0.1 V/Å. No in-plane one is given for a structure with spin, a gap under 0.5 eV or Born charges that failed our checks, where a band that looks weak may be strong for a field along the surface.", "anharmonicity": "“With anharmonicity” is an estimate for stretches of H, which takes each bond as a Morse oscillator whose exponent is from DFT's forces at ±0.06 Å, with one exponent for all of a carbon's H. It's rough for hydrogen-bonded groups."}, "known_errors": ["Against 31 measured bands of groups on semiconductors, r²SCAN+rVV10's wavenumbers (with anharmonicity for stretches of H, and otherwise harmonic) are a median 0.6% off, or 12 cm⁻¹, with 12 too high. 30 are within 6%, and the worst is 7% off. Of 23 differences of 20 cm⁻¹ or more between like bands, 23 have the right sign, and their median error is 30%. That passed our marks, which were a median of 2.5%, nine in ten within 6%, four signs in five, and differences to 50%.", "Intensities weren't checked on surfaces. In 21 measured bands of 8 small gases, r²SCAN+rVV10's are a median 18% off, and lie between 0.7 and 1.6 times the measured ones, which are themselves unsure by 10 to 20%.", "On 10 structures, letting one more shell of atoms move moved the bands above 1200 cm⁻¹ by a median of under 0.1% (at most 0.9%), and moved or split the lower ones by a median 0.7% (at most 7.4%). The former's intensities of over 10 km/mol changed by a median of under 1% (at most 87%).", "On 10 structures, a cutoff of 800 eV with finer grids (or on a metal a finer k-mesh and semicore shells) moved the bands above 1200 cm⁻¹ by a median 0.4% (at most 0.9%), and moved or split the lower ones by a median 0.2% (at most 2.1%). The former's intensities of over 10 km/mol changed by a median 3% (at most 25%).", "Wavenumbers are unscaled, and are for this one structure at rest, with its periodic images moving in phase. Overtones, Fermi resonances, line widths, temperature, other conformers and sites, and coupling to groups that are held are all left out."], "before_the_step": {"moving_atoms": "Ge₅H₅", "modes_given": "15 of 30", "bands": [{"assignment": "Ge–H stretch of GeH on three Ge", "at": "Ge46 Ge49 Ge50 Ge51 Ge53", "modes": 5, "harmonic_per_cm": {"r²SCAN+rVV10": 2049, "rev-vdW-DF2": 1958, "PBEsol": 1991}, "range_per_cm": [2038, 2050], "with_anharmonicity_per_cm": 1968, "harmonic_with_D_per_cm": 1459, "bond_Å": {"r²SCAN+rVV10": 1.545, "rev-vdW-DF2": 1.56, "PBEsol": 1.553}, "force_constant_eV_per_Å2": 14.8}, {"assignment": "bend of GeH on three Ge", "at": "Ge46 Ge49 Ge50 Ge51 Ge53", "modes": 10, "harmonic_per_cm": {"r²SCAN+rVV10": 569, "rev-vdW-DF2": 533, "PBEsol": 540}, "range_per_cm": [563, 577], "harmonic_with_D_per_cm": 406, "normal_intensity_km_per_mol": {"r²SCAN+rVV10": 0.0, "rev-vdW-DF2": 0.0, "PBEsol": 0.0}}], "agreement": "rev-vdW-DF2's wavenumbers lie a mean 5.4% below r²SCAN+rVV10's. PBEsol's wavenumbers lie a mean 4.0% below r²SCAN+rVV10's.", "positions_Å": "Ge46 4.00 6.93 13.60; Ge49 8.00 6.93 13.60; Ge50 6.00 10.39 13.60; Ge51 4.00 13.85 13.60; Ge53 10.00 10.39 13.60; H64 4.01 6.92 15.14; H67 8.01 6.92 15.14; H68 6.01 10.39 15.14; H69 4.01 13.85 15.14; H71 10.01 10.39 15.14"}, "after_the_step": {"moving_atoms": "MoGe₅H₄O₂Cl", "modes_given": "16 of 39", "bands": [{"assignment": "Ge–H stretch of GeH on three Ge", "at": "Ge46 Ge50 Ge51 Ge53", "modes": 4, "harmonic_per_cm": {"r²SCAN+rVV10": 2070, "rev-vdW-DF2": 1981, "PBEsol": 2007}, "range_per_cm": [2059, 2076], "with_anharmonicity_per_cm": 1991, "harmonic_with_D_per_cm": 1473, "bond_Å": {"r²SCAN+rVV10": 1.541, "rev-vdW-DF2": 1.556, "PBEsol": 1.549}, "force_constant_eV_per_Å2": 15.1}, {"assignment": "symmetric Mo–O stretch of O on Mo", "at": "O74 O75", "modes": 1, "harmonic_per_cm": {"r²SCAN+rVV10": 1007, "rev-vdW-DF2": 971, "PBEsol": 992}, "harmonic_with_D_per_cm": 1007, "bond_Å": {"r²SCAN+rVV10": 1.688, "rev-vdW-DF2": 1.7, "PBEsol": 1.691}, "force_constant_eV_per_Å2": 48.5}, {"assignment": "antisymmetric Mo–O stretch of O on Mo", "at": "O74 O75", "modes": 1, "harmonic_per_cm": {"r²SCAN+rVV10": 973, "rev-vdW-DF2": 942, "PBEsol": 961}, "harmonic_with_D_per_cm": 973, "normal_intensity_km_per_mol": {"r²SCAN+rVV10": 0.0, "rev-vdW-DF2": 0.0, "PBEsol": 0.0}, "bond_Å": {"r²SCAN+rVV10": 1.688, "rev-vdW-DF2": 1.7, "PBEsol": 1.691}, "force_constant_eV_per_Å2": 48.5}, {"assignment": "bend of GeH on three Ge", "at": "Ge46 Ge50 Ge51 Ge53", "modes": 8, "harmonic_per_cm": {"r²SCAN+rVV10": 571, "rev-vdW-DF2": 537, "PBEsol": 540}, "range_per_cm": [563, 578], "harmonic_with_D_per_cm": 408, "normal_intensity_km_per_mol": {"r²SCAN+rVV10": 0.3, "rev-vdW-DF2": 0.3, "PBEsol": 0.2}}, {"assignment": "Mo–Cl stretch of Cl on Mo", "at": "Cl76", "mixed_with": "skeletal bend at Mo on Cl, Ge and two O (18%)", "modes": 1, "harmonic_per_cm": {"r²SCAN+rVV10": 437, "rev-vdW-DF2": 424, "PBEsol": 435}, "harmonic_with_D_per_cm": 437, "bond_Å": {"r²SCAN+rVV10": 2.259, "rev-vdW-DF2": 2.265, "PBEsol": 2.249}, "force_constant_eV_per_Å2": 16.0}, {"assignment": "skeletal bend at Mo on Cl, Ge and two O", "at": "Mo73", "modes": 1, "harmonic_per_cm": {"r²SCAN+rVV10": 328, "rev-vdW-DF2": 314, "PBEsol": 323}, "harmonic_with_D_per_cm": 328, "normal_intensity_km_per_mol": {"r²SCAN+rVV10": 1.5, "rev-vdW-DF2": 0.9, "PBEsol": 1.0}}], "agreement": "rev-vdW-DF2's wavenumbers lie a mean 4.0% below r²SCAN+rVV10's, and it agrees on the order of 3 of 3 pairs of bands 20 to 200 cm⁻¹ apart. PBEsol's wavenumbers lie a mean 2.2% below r²SCAN+rVV10's, and it agrees on the order of 3 of 3 pairs of bands 20 to 200 cm⁻¹ apart.", "positions_Å": "Ge46 4.00 6.92 13.61; Ge49 8.00 6.93 13.58; Ge50 6.00 10.39 13.61; Ge51 4.01 13.84 13.60; Ge53 10.00 10.39 13.62; H64 3.99 6.94 15.15; H68 5.99 10.39 15.15; H69 4.01 13.82 15.14; H71 10.02 10.39 15.16; Mo73 7.92 7.01 16.15; O74 7.93 8.67 16.46; O75 6.40 6.37 16.50; Cl76 9.65 5.88 17.06"}, "difference_spectrum": {"about": "r²SCAN+rVV10's harmonic spectrum of the moving groups alone, after the step less before, for a field along the normal, with Gaussian lines 20 cm⁻¹ wide at half height. These are its largest peaks above 1070 cm⁻¹ that come from the bands given, each as the km/mol of one line of the same height. A band that only shifts makes a loss beside a gain, though one of the two can be too low or too weak to be listed. Gases aren't included. Nor are any groups that were held, whose intensities can change by as much or more, as an adsorbate screens or turns them.", "peaks": [{"per_cm": 2074, "mostly": "Ge–H stretch of GeH on three Ge"}, {"per_cm": 2049, "mostly": "Ge–H stretch of GeH on three Ge"}], "held_groups": "By PBEsol's forces in fields of ±0.1 V/Å, and with each bond as a local mode, the held bonds' stretches' summed normal intensity goes from 95 to 47 km/mol for 4 Ge–H."}, "run_times": ["r²SCAN+rVV10 relaxation in VASP, after a rough warm-up in PBEsol, 2 runs (72 to 75 atoms): 862 to 1,595 s each on 32 vCPUs (AMD EPYC, Intel Xeon).", "r²SCAN+rVV10 force constants and dipole derivatives by finite differences in VASP, after a rough warm-up in PBEsol, 5 runs (72 to 75 atoms): 4,280 to 9,267 s each on 32 vCPUs (AMD EPYC, Intel Xeon).", "r²SCAN+rVV10 forces in two fields along the normal in VASP, after a rough warm-up in PBEsol, 2 runs (72 to 75 atoms): 812 to 868 s each on 32 vCPUs (AMD EPYC).", "rev-vdW-DF2 relaxation in VASP, after a rough warm-up in PBEsol, 2 runs (72 to 75 atoms): 1,008 to 1,741 s each on 16 vCPUs (AMD EPYC).", "rev-vdW-DF2 force constants and dipole derivatives by finite differences in VASP, after a rough warm-up in PBEsol, 3 runs (72 to 75 atoms): 2,917 to 13,015 s each on 16 vCPUs (AMD EPYC).", "rev-vdW-DF2 forces in two fields along the normal in VASP, after a rough warm-up in PBEsol, 2 runs (72 to 75 atoms): 756 to 1,046 s each on 16 vCPUs (AMD EPYC).", "PBEsol relaxation in VASP, after a rough warm-up in PBEsol, 2 runs (72 to 75 atoms): 487 to 1,042 s each on 16 vCPUs (AMD EPYC).", "PBEsol force constants and dipole derivatives by finite differences in VASP, after a rough warm-up in PBEsol, 3 runs (72 to 75 atoms): 1,554 to 5,189 s each on 16 vCPUs (AMD EPYC).", "PBEsol Born charges by perturbation theory in VASP, after a rough warm-up in PBEsol, 2 runs (72 to 75 atoms): 2,670 to 13,176 s each on 16 vCPUs (AMD EPYC, Intel Xeon).", "PBEsol forces in two fields along the normal in VASP, after a rough warm-up in PBEsol, 2 runs (72 to 75 atoms): 397 to 455 s each on 16 vCPUs (AMD EPYC, Intel Xeon)."]}